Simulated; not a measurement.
{"material": "amorphous Si₀.₆Zn₀.₄O₀.₉₇N₀.₄₂ on GaN", "family": "amorphous insulators on GaN and silicon carbide", "design": {"channel": "GaN", "host": "Si", "guest": "Zn", "share": 0.4, "nitrogen": 0.3}, "what": "one periodic stack of amorphous Si₀.₆Zn₀.₄O₀.₉₇N₀.₄₂ and GaN(0001), with two interfaces", "formula": "Ga120Zn23H18N146O61Si34", "method": "Quenched from the melt with the learned potential PET-MAD, and partly relaxed in r²SCAN with the channel's inner planes held. The barriers use this stack's line-up, HSE06 edges for the channel, and dielectric-dependent PBE0 edges for the vibrating glass. The channel is two mirrored halves, whose backs are capped with hydrogen and face each other across a gap.", "check_against_measurements": {"summary": "Barriers for holes were compared with 18 photoemission values from three groups, mostly of simple oxides on GaN. A change of insulator within one group's values was 0.63 eV off, against 1.03 eV for predicting no change, but among the metal oxides alone it was hardly better than predicting no change. Barriers for electrons failed the same check (1.6 eV off, no better than no change), and oxynitrides, the interface's own dipole and the other properties are unchecked.", "properties": {"barrier for holes": {"bar": "missed, with an error in a change of 0.63 eV, where 0.5 was allowed and predicting no change gives 1.03", "least_change_taken_as_resolved": "0.65 eV"}}, "failed": {"barrier for electrons": "an error in a change of 1.63 eV, against a bar of 0.50 and 1.60 for predicting no change"}}, "known_limit": "Against 12 measured cases on GaN and SiC, ten of this method's conduction edges were within about 0.8 eV, as often high as low. MgO's was about 3 eV too low, and that of an oxide of Al and Ti 1.5 eV too high. So a change in the barrier for electrons between insulators was no better than predicting none.", "caveats": ["By our own rule, a cell is partly crystallised if its cations' strongest Bragg peak is over half a perfect crystal's. Glassy ones have 0.15 to 0.4 of it, and some lie between.", "The hybrid's gaps of these glasses can miss those of real films by about 2 eV either way. Silica's is 9.9 eV against a measured 8.9 (Afanas'ev and Stesmans, 2000), and MgO's barriers on GaN are 2.3 eV for holes and 0.1 for electrons, against a measured 1.2 and 2.8 (Supardan and colleagues, 2019)."], "against_photoemission": "This very pair wasn't compared. In the check's SiO₂ on GaN, the barrier for holes is within 0.1 eV of the median of 2 series of measurements (whose values span 1.2 eV). Nitrogen moves the valence edge, and this design may miss by another amount.", "quench_ps": 13.8, "partly_crystallised": false, "strongest_bragg_peak_of_the_cations": 0.255, "barriers_ev": {"electrons": 2.213, "holes": -0.002}, "r2scan_gap_at_one_k_point_ev": 0.078, "largest_force_left_ev_angstrom": 0.072, "structure_from_learned_potential": {"lattice_angstrom": [[9.567, 5.524, 0.0], [-9.567, 5.524, 0.0], [0.0, 0.0, 48.719]], "sites_fractional": [["Ga", 0.9986, 0.4943, 0.57], ["Ga", 0.1758, 0.8307, 0.5737], ["Ga", 0.9964, 0.9876, 0.5771], ["Ga", 0.1602, 0.3264, 0.5786], ["Ga", 0.3343, 0.6601, 0.5755], ["Ga", 0.3316, 0.1595, 0.5742], ["Ga", 0.4965, 0.4918, 0.5764], ["Ga", 0.666, 0.8237, 0.5742], ["Ga", 0.514, 0.9998, 0.5746], ["Ga", 0.6645, 0.3325, 0.581], ["Ga", 0.8394, 0.6625, 0.5744], ["Ga", 0.8357, 0.1732, 0.5787], ["N", 0.1705, 0.6624, 0.561], ["N", 0.3434, 0.9985, 0.5624], ["N", 0.1612, 0.1591, 0.5642], ["N", 0.3297, 0.491, 0.5637], ["N", 0.5006, 0.8267, 0.5623], ["N", 0.5001, 0.3285, 0.5631], ["N", 0.6666, 0.6547, 0.5622], ["N", 0.8334, 0.0001, 0.565], ["N", 0.6713, 0.1728, 0.5638], ["N", 0.8272, 0.4916, 0.5625], ["N", 0.0044, 0.83, 0.5617], ["N", 0.0001, 0.3252, 0.5614], ["Ga", 0.168, 0.6668, 0.5215], ["Ga", 0.3351, 0.0003, 0.5222], ["Ga", 0.1655, 0.1661, 0.5232], ["Ga", 0.3325, 0.4982, 0.5231], ["Ga", 0.4997, 0.8323, 0.5222], ["Ga", 0.5014, 0.3334, 0.5231], ["Ga", 0.6662, 0.6642, 0.5223], ["Ga", 0.834, 0.0013, 0.5236], ["Ga", 0.6683, 0.1693, 0.5233], ["Ga", 0.8304, 0.498, 0.5224], ["Ga", 0.0004, 0.8334, 0.522], ["Ga", 0.0, 0.3304, 0.522], ["N", 0.0, 0.5, 0.5095], ["N", 0.1667, 0.8333, 0.5095], ["N", 0.0, 0.0, 0.5095], ["N", 0.1667, 0.3333, 0.5095], ["N", 0.3333, 0.6667, 0.5095], ["N", 0.3333, 0.1667, 0.5095], ["N", 0.5, 0.5, 0.5095], ["N", 0.6667, 0.8333, 0.5095], ["N", 0.5, 0.0, 0.5095], ["N", 0.6667, 0.3333, 0.5095], ["N", 0.8333, 0.6667, 0.5095], ["N", 0.8333, 0.1667, 0.5095], ["Ga", 0.0, 0.5, 0.4693], ["Ga", 0.1667, 0.8333, 0.4693], ["Ga", 0.0, 0.0, 0.4693], ["Ga", 0.1667, 0.3333, 0.4693], ["Ga", 0.3333, 0.6667, 0.4693], ["Ga", 0.3333, 0.1667, 0.4693], ["Ga", 0.5, 0.5, 0.4693], ["Ga", 0.6667, 0.8333, 0.4693], ["Ga", 0.5, 0.0, 0.4693], ["Ga", 0.6667, 0.3333, 0.4693], ["Ga", 0.8333, 0.6667, 0.4693], ["Ga", 0.8333, 0.1667, 0.4693], ["N", 0.1667, 0.6667, 0.4561], ["N", 0.3333, 1.0, 0.4561], ["N", 0.1667, 0.1667, 0.4561], ["N", 0.3333, 0.5, 0.4561], ["N", 0.5, 0.8333, 0.4561], ["N", 0.5, 0.3333, 0.4561], ["N", 0.6667, 0.6667, 0.4561], ["N", 0.8333, 1.0, 0.4561], ["N", 0.6667, 0.1667, 0.4561], ["N", 0.8333, 0.5, 0.4561], ["N", 0.0, 0.8333, 0.4561], ["N", 1.0, 0.3333, 0.4561], ["Ga", 0.1667, 0.6667, 0.416], ["Ga", 0.3333, 1.0, 0.416], ["Ga", 0.1667, 0.1667, 0.416], ["Ga", 0.3333, 0.5, 0.416], ["Ga", 0.5, 0.8333, 0.416], ["Ga", 0.5, 0.3333, 0.416], ["Ga", 0.6667, 0.6667, 0.416], ["Ga", 0.8333, 1.0, 0.416], ["Ga", 0.6667, 0.1667, 0.416], ["Ga", 0.8333, 0.5, 0.416], ["Ga", 0.0, 0.8333, 0.416], ["Ga", 1.0, 0.3333, 0.416], ["N", 0.0, 0.5, 0.4028], ["N", 0.1667, 0.8333, 0.4028], ["N", 0.0, 0.0, 0.4028], ["N", 0.1667, 0.3333, 0.4028], ["N", 0.3333, 0.6667, 0.4028], ["N", 0.3333, 0.1667, 0.4028], ["N", 0.5, 0.5, 0.4028], ["N", 0.6667, 0.8333, 0.4028], ["N", 0.5, 0.0, 0.4028], ["N", 0.6667, 0.3333, 0.4028], ["N", 0.8333, 0.6667, 0.4028], ["N", 0.8333, 0.1667, 0.4028], ["Ga", 0.0, 0.5, 0.3627], ["Ga", 0.1667, 0.8333, 0.3627], ["Ga", 0.0, 0.0, 0.3627], ["Ga", 0.1667, 0.3333, 0.3627], ["Ga", 0.3333, 0.6667, 0.3627], ["Ga", 0.3333, 0.1667, 0.3627], ["Ga", 0.5, 0.5, 0.3627], ["Ga", 0.6667, 0.8333, 0.3627], ["Ga", 0.5, 0.0, 0.3627], ["Ga", 0.6667, 0.3333, 0.3627], ["Ga", 0.8333, 0.6667, 0.3627], ["Ga", 0.8333, 0.1667, 0.3627], ["N", 0.1667, 0.6667, 0.3495], ["N", 0.3333, 1.0, 0.3495], ["N", 0.1667, 0.1667, 0.3495], ["N", 0.3333, 0.5, 0.3495], ["N", 0.5, 0.8333, 0.3495], ["N", 0.5, 0.3333, 0.3495], ["N", 0.6667, 0.6667, 0.3495], ["N", 0.8333, 1.0, 0.3495], ["N", 0.6667, 0.1667, 0.3495], ["N", 0.8333, 0.5, 0.3495], ["N", 0.0, 0.8333, 0.3495], ["N", 1.0, 0.3333, 0.3495], ["H", 0.3333, 1.0, 0.3286], ["H", 0.1667, 0.1667, 0.3286], ["H", 0.3333, 0.5, 0.3286], ["H", 0.5, 0.8333, 0.3286], ["H", 0.6667, 0.6667, 0.3286], ["H", 0.6667, 0.1667, 0.3286], ["H", 0.8333, 0.5, 0.3286], ["H", 0.0, 0.8333, 0.3286], ["H", 1.0, 0.3333, 0.3286], ["Ga", 0.9981, 0.5026, 0.0022], ["Ga", 0.1679, 0.8378, 0.0064], ["Ga", 0.9963, 0.9989, 0.0017], ["Ga", 0.1681, 0.343, 0.0007], ["Ga", 0.337, 0.6723, 0.0019], ["Ga", 0.3346, 0.1771, 0.9965], ["Ga", 0.4981, 0.5065, 0.0], ["Ga", 0.6686, 0.8376, 0.0014], ["Ga", 0.4982, 0.9983, 0.9998], ["Ga", 0.6636, 0.3312, 0.0009], ["Ga", 0.8234, 0.6587, 0.9992], ["Ga", 0.8412, 0.1696, 0.9995], ["N", 0.1696, 0.6713, 0.0136], ["N", 0.3334, 0.009, 0.0124], ["N", 0.1668, 0.1712, 0.0114], ["N", 0.3337, 0.5052, 0.0146], ["N", 0.5005, 0.8361, 0.0142], ["N", 0.4992, 0.3377, 0.0125], ["N", 0.6672, 0.6701, 0.0136], ["N", 0.8337, 0.0037, 0.0146], ["N", 0.6685, 0.1646, 0.0116], ["N", 0.8284, 0.4984, 0.0139], ["N", 0.9948, 0.8276, 0.0122], ["N", 0.0008, 0.337, 0.0141], ["Ga", 0.1673, 0.6659, 0.0544], ["Ga", 0.3354, 0.0035, 0.0536], ["Ga", 0.1678, 0.168, 0.0526], ["Ga", 0.3339, 0.5004, 0.0541], ["Ga", 0.5005, 0.8338, 0.0539], ["Ga", 0.4997, 0.334, 0.0529], ["Ga", 0.6666, 0.6669, 0.0534], ["Ga", 0.8329, 0.0009, 0.054], ["Ga", 0.6678, 0.1663, 0.0528], ["Ga", 0.8321, 0.4998, 0.0537], ["Ga", 0.9973, 0.8319, 0.0539], ["Ga", 1.0, 0.3329, 0.0538], ["N", 0.0, 0.5, 0.0664], ["N", 0.1667, 0.8333, 0.0664], ["N", 0.0, 0.0, 0.0664], ["N", 0.1667, 0.3333, 0.0664], ["N", 0.3333, 0.6667, 0.0664], ["N", 0.3333, 0.1667, 0.0664], ["N", 0.5, 0.5, 0.0664], ["N", 0.6667, 0.8333, 0.0664], ["N", 0.5, 0.0, 0.0664], ["N", 0.6667, 0.3333, 0.0664], ["N", 0.8333, 0.6667, 0.0664], ["N", 0.8333, 0.1667, 0.0664], ["Ga", 0.0, 0.5, 0.1066], ["Ga", 0.1667, 0.8333, 0.1066], ["Ga", 0.0, 0.0, 0.1066], ["Ga", 0.1667, 0.3333, 0.1066], ["Ga", 0.3333, 0.6667, 0.1066], ["Ga", 0.3333, 0.1667, 0.1066], ["Ga", 0.5, 0.5, 0.1066], ["Ga", 0.6667, 0.8333, 0.1066], ["Ga", 0.5, 0.0, 0.1066], ["Ga", 0.6667, 0.3333, 0.1066], ["Ga", 0.8333, 0.6667, 0.1066], ["Ga", 0.8333, 0.1667, 0.1066], ["N", 0.1667, 0.6667, 0.1198], ["N", 0.3333, 1.0, 0.1198], ["N", 0.1667, 0.1667, 0.1198], ["N", 0.3333, 0.5, 0.1198], ["N", 0.5, 0.8333, 0.1198], ["N", 0.5, 0.3333, 0.1198], ["N", 0.6667, 0.6667, 0.1198], ["N", 0.8333, 1.0, 0.1198], ["N", 0.6667, 0.1667, 0.1198], ["N", 0.8333, 0.5, 0.1198], ["N", 0.0, 0.8333, 0.1198], ["N", 1.0, 0.3333, 0.1198], ["Ga", 0.1667, 0.6667, 0.1599], ["Ga", 0.3333, 1.0, 0.1599], ["Ga", 0.1667, 0.1667, 0.1599], ["Ga", 0.3333, 0.5, 0.1599], ["Ga", 0.5, 0.8333, 0.1599], ["Ga", 0.5, 0.3333, 0.1599], ["Ga", 0.6667, 0.6667, 0.1599], ["Ga", 0.8333, 1.0, 0.1599], ["Ga", 0.6667, 0.1667, 0.1599], ["Ga", 0.8333, 0.5, 0.1599], ["Ga", 0.0, 0.8333, 0.1599], ["Ga", 1.0, 0.3333, 0.1599], ["N", 0.0, 0.5, 0.1731], ["N", 0.1667, 0.8333, 0.1731], ["N", 0.0, 0.0, 0.1731], ["N", 0.1667, 0.3333, 0.1731], ["N", 0.3333, 0.6667, 0.1731], ["N", 0.3333, 0.1667, 0.1731], ["N", 0.5, 0.5, 0.1731], ["N", 0.6667, 0.8333, 0.1731], ["N", 0.5, 0.0, 0.1731], ["N", 0.6667, 0.3333, 0.1731], ["N", 0.8333, 0.6667, 0.1731], ["N", 0.8333, 0.1667, 0.1731], ["Ga", 0.0, 0.5, 0.2132], ["Ga", 0.1667, 0.8333, 0.2132], ["Ga", 0.0, 0.0, 0.2132], ["Ga", 0.1667, 0.3333, 0.2132], ["Ga", 0.3333, 0.6667, 0.2132], ["Ga", 0.3333, 0.1667, 0.2132], ["Ga", 0.5, 0.5, 0.2132], ["Ga", 0.6667, 0.8333, 0.2132], ["Ga", 0.5, 0.0, 0.2132], ["Ga", 0.6667, 0.3333, 0.2132], ["Ga", 0.8333, 0.6667, 0.2132], ["Ga", 0.8333, 0.1667, 0.2132], ["N", 0.1667, 0.6667, 0.2264], ["N", 0.3333, 1.0, 0.2264], ["N", 0.1667, 0.1667, 0.2264], ["N", 0.3333, 0.5, 0.2264], ["N", 0.5, 0.8333, 0.2264], ["N", 0.5, 0.3333, 0.2264], ["N", 0.6667, 0.6667, 0.2264], ["N", 0.8333, 1.0, 0.2264], ["N", 0.6667, 0.1667, 0.2264], ["N", 0.8333, 0.5, 0.2264], ["N", 0.0, 0.8333, 0.2264], ["N", 1.0, 0.3333, 0.2264], ["H", 0.3333, 1.0, 0.2473], ["H", 0.1667, 0.1667, 0.2473], ["H", 0.3333, 0.5, 0.2473], ["H", 0.5, 0.8333, 0.2473], ["H", 0.6667, 0.6667, 0.2473], ["H", 0.6667, 0.1667, 0.2473], ["H", 0.8333, 0.5, 0.2473], ["H", 0.0, 0.8333, 0.2473], ["H", 1.0, 0.3333, 0.2473], ["Si", 0.1168, 0.6639, 0.8354], ["N", 0.7344, 0.656, 0.779], ["O", 0.9914, 0.5141, 0.9658], ["O", 0.8575, 0.2361, 0.8109], ["Zn", 0.0255, 0.6386, 0.7375], ["Si", 0.0372, 0.8106, 0.6253], ["O", 0.5784, 0.4261, 0.9258], ["N", 0.0195, 0.7399, 0.9058], ["Si", 0.6105, 0.9078, 0.7682], ["O", 0.7606, 0.5941, 0.9623], ["Si", 0.7217, 0.7597, 0.8032], ["O", 0.7546, 0.3229, 0.8399], ["Si", 0.3396, 0.5315, 0.9483], ["O", 0.0027, 0.5218, 0.8189], ["O", 0.0453, 0.9065, 0.7837], ["O", 0.3838, 0.4129, 0.8072], ["Zn", 0.9616, 0.8674, 0.6819], ["O", 0.1126, 0.0761, 0.6682], ["O", 0.7844, 0.984, 0.6424], ["N", 0.6842, 0.7112, 0.9206], ["Si", 0.2669, 0.1322, 0.681], ["Zn", 0.8295, 0.4702, 0.9442], ["Si", 0.3858, 0.3423, 0.7774], ["Si", 0.5094, 0.5098, 0.828], ["Zn", 0.6613, 0.6887, 0.6878], ["O", 0.3516, 0.4765, 0.6729], ["O", 0.8969, 0.6685, 0.6123], ["N", 0.9299, 0.439, 0.9126], ["O", 0.5016, 0.1606, 0.9181], ["O", 0.6378, 0.477, 0.8205], ["O", 0.196, 0.4134, 0.9642], ["O", 0.4466, 0.9562, 0.9639], ["N", 0.1057, 0.607, 0.8688], ["N", 0.3135, 0.5172, 0.9143], ["O", 0.3293, 0.1649, 0.6122], ["Si", 0.7444, 0.9233, 0.7141], ["O", 0.1045, 0.0489, 0.8227], ["O", 0.2729, 0.8003, 0.9241], ["Si", 0.4052, 0.1392, 0.8903], ["O", 0.3489, 0.6829, 0.961], ["Zn", 0.8042, 0.7116, 0.742], ["O", 0.0626, 0.7792, 0.8333], ["N", 0.1878, 0.8275, 0.6125], ["N", 0.2656, 0.7212, 0.8181], ["N", 0.0541, 0.4814, 0.6566], ["O", 0.4942, 0.9732, 0.714], ["Si", 0.9699, 0.583, 0.8899], ["N", 0.6237, 0.0793, 0.6637], ["N", 0.5919, 0.4957, 0.6957], ["Zn", 0.9969, 0.2307, 0.7217], ["Zn", 0.4469, 0.8784, 0.8188], ["Si", 0.6769, 0.8531, 0.9322], ["O", 0.6437, 0.8457, 0.7409], ["O", 0.0025, 0.482, 0.6071], ["N", 0.3573, 0.2155, 0.9577], ["O", 0.1384, 0.4058, 0.7251], ["O", 0.8304, 0.5135, 0.6748], ["Zn", 0.2273, 0.5825, 0.8911], ["O", 0.5762, 0.6757, 0.8215], ["O", 0.7204, 0.8987, 0.7913], ["Zn", 0.3583, 0.8192, 0.7367], ["N", 0.1234, 0.6705, 0.6986], ["Si", 0.0164, 0.8774, 0.8174], ["N", 0.832, 0.5568, 0.7308], ["N", 0.4463, 0.8246, 0.7778], ["O", 0.7886, 0.4232, 0.7873], ["Zn", 0.1555, 0.6383, 0.6254], ["O", 0.6164, 0.8546, 0.6888], ["Zn", 0.8432, 0.727, 0.903], ["Si", 0.8583, 0.3878, 0.8125], ["Si", 0.9941, 0.36, 0.6277], ["O", 0.3119, 0.2142, 0.9028], ["O", 0.3349, 0.6582, 0.6141], ["Si", 0.5213, 0.9335, 0.6829], ["O", 0.7828, 0.742, 0.6536], ["N", 0.1864, 0.7404, 0.7587], ["O", 0.6809, 0.0783, 0.7652], ["Si", 0.1188, 0.0796, 0.7886], ["Zn", 0.5897, 0.2304, 0.6661], ["N", 0.9798, 0.9348, 0.6181], ["Si", 0.2731, 0.5023, 0.7452], ["Zn", 0.0931, 0.1375, 0.6318], ["N", 0.3605, 0.8327, 0.6674], ["O", 0.8172, 0.1518, 0.8658], ["O", 0.4507, 0.4448, 0.6154], ["O", 0.1746, 0.9787, 0.9325], ["Zn", 0.6505, 0.4055, 0.8602], ["O", 0.3505, 0.4147, 0.7524], ["N", 0.4161, 0.2609, 0.6613], ["O", 0.4988, 0.2214, 0.8655], ["Zn", 0.3902, 0.4287, 0.8929], ["Si", 0.2293, 0.1448, 0.9327], ["Si", 0.4567, 0.3038, 0.6262], ["O", 0.9596, 0.971, 0.9653], ["N", 0.128, 0.3216, 0.6194], ["Si", 0.6841, 0.4885, 0.7869], ["Si", 0.4258, 0.3909, 0.6856], ["Si", 0.6274, 0.5756, 0.9428], ["O", 0.2586, 0.9867, 0.6916], ["O", 0.6668, 0.8617, 0.965], ["Si", 0.2719, 0.701, 0.7831], ["N", 0.0551, 0.7714, 0.66], ["O", 0.8522, 0.817, 0.8248], ["Si", 0.9424, 0.0786, 0.946], ["Si", 0.0027, 0.5887, 0.6727], ["O", 0.6006, 0.0325, 0.8316], ["O", 0.8211, 0.9968, 0.9229], ["O", 0.648, 0.3043, 0.9624], ["O", 0.2356, 0.5398, 0.7752], ["Zn", 0.6795, 0.1482, 0.7248], ["N", 0.6279, 0.3471, 0.6211], ["Zn", 0.2266, 0.5525, 0.6921], ["N", 0.8353, 0.2164, 0.6187], ["O", 0.4867, 0.4742, 0.8601], ["Si", 0.704, 0.0729, 0.6348], ["O", 0.2809, 0.1755, 0.7796], ["O", 0.3568, 0.6363, 0.725], ["N", 0.8223, 0.0969, 0.7156], ["O", 0.2877, 0.9745, 0.8867], ["O", 0.6614, 0.2949, 0.7049], ["N", 0.8313, 0.8332, 0.7105], ["O", 0.5677, 0.99, 0.6121], ["Si", 0.5173, 0.2711, 0.9419], ["Si", 0.1831, 0.8695, 0.911], ["O", 0.8162, 0.5505, 0.8782], ["Zn", 0.3816, 0.8687, 0.6282], ["O", 0.3103, 0.2537, 0.7046], ["Si", 0.8001, 0.8563, 0.6304], ["Si", 0.7431, 0.1631, 0.8385], ["Si", 0.7264, 0.4648, 0.7055], ["Zn", 0.7487, 0.5352, 0.637], ["Zn", 0.8625, 0.287, 0.8899], ["Zn", 0.3122, 0.4852, 0.6332], ["Zn", 0.0335, 0.3977, 0.9425], ["Si", 0.2142, 0.8272, 0.6801], ["O", 0.098, 0.1734, 0.932], ["O", 0.9106, 0.1909, 0.9624], ["O", 0.6753, 0.7741, 0.6094], ["N", 0.486, 0.5406, 0.9622], ["O", 0.5334, 0.8517, 0.9221], ["O", 0.5427, 0.3699, 0.772], ["Si", 0.4091, 0.8344, 0.9424], ["O", 0.0365, 0.1482, 0.7745], ["Zn", 0.8614, 0.1235, 0.7788]]}, "structure_after_r2scan": {"lattice_angstrom": [[9.567, 5.524, 0.0], [-9.567, 5.524, 0.0], [0.0, 0.0, 48.719]], "sites_fractional": [["Ga", 0.9988, 0.4958, 0.5696], ["Ga", 0.1743, 0.8314, 0.5741], ["Ga", 0.9957, 0.9889, 0.5775], ["Ga", 0.1591, 0.3275, 0.5789], ["Ga", 0.3334, 0.6614, 0.576], ["Ga", 0.332, 0.1608, 0.5744], ["Ga", 0.4951, 0.4919, 0.5768], ["Ga", 0.6653, 0.8246, 0.5744], ["Ga", 0.5127, 0.0012, 0.5747], ["Ga", 0.6642, 0.3358, 0.5807], ["Ga", 0.8389, 0.6635, 0.5751], ["Ga", 0.8343, 0.1746, 0.5784], ["N", 0.1705, 0.6642, 0.5609], ["N", 0.3421, 0.999, 0.5623], ["N", 0.1613, 0.1604, 0.5644], ["N", 0.3292, 0.4924, 0.5638], ["N", 0.5003, 0.828, 0.5624], ["N", 0.4989, 0.3298, 0.5627], ["N", 0.6661, 0.6555, 0.5625], ["N", 0.8328, 0.0008, 0.5648], ["N", 0.6701, 0.1738, 0.5635], ["N", 0.8278, 0.494, 0.5623], ["N", 0.0034, 0.831, 0.5619], ["N", 0.9995, 0.3261, 0.5612], ["Ga", 0.1684, 0.6674, 0.5216], ["Ga", 0.3351, 0.0004, 0.5224], ["Ga", 0.1653, 0.1663, 0.5236], ["Ga", 0.3324, 0.4984, 0.5234], ["Ga", 0.4996, 0.8324, 0.5224], ["Ga", 0.5011, 0.3336, 0.5231], ["Ga", 0.6661, 0.6641, 0.5226], ["Ga", 0.834, 0.0015, 0.5237], ["Ga", 0.668, 0.1694, 0.5234], ["Ga", 0.8301, 0.4984, 0.5225], ["Ga", 0.0002, 0.8334, 0.5223], ["Ga", 0.0001, 0.3305, 0.5221], ["N", 0.0, 0.5, 0.5095], ["N", 0.1667, 0.8333, 0.5095], ["N", 0.0, 0.0, 0.5095], ["N", 0.1667, 0.3333, 0.5095], ["N", 0.3333, 0.6667, 0.5095], ["N", 0.3333, 0.1667, 0.5095], ["N", 0.5, 0.5, 0.5095], ["N", 0.6667, 0.8333, 0.5095], ["N", 0.5, 0.0, 0.5095], ["N", 0.6667, 0.3333, 0.5095], ["N", 0.8333, 0.6667, 0.5095], ["N", 0.8333, 0.1667, 0.5095], ["Ga", 0.0, 0.5, 0.4693], ["Ga", 0.1667, 0.8333, 0.4693], ["Ga", 0.0, 0.0, 0.4693], ["Ga", 0.1667, 0.3333, 0.4693], ["Ga", 0.3333, 0.6667, 0.4693], ["Ga", 0.3333, 0.1667, 0.4693], ["Ga", 0.5, 0.5, 0.4693], ["Ga", 0.6667, 0.8333, 0.4693], ["Ga", 0.5, 0.0, 0.4693], ["Ga", 0.6667, 0.3333, 0.4693], ["Ga", 0.8333, 0.6667, 0.4693], ["Ga", 0.8333, 0.1667, 0.4693], ["N", 0.1667, 0.6667, 0.4561], ["N", 0.3333, 1.0, 0.4561], ["N", 0.1667, 0.1667, 0.4561], ["N", 0.3333, 0.5, 0.4561], ["N", 0.5, 0.8333, 0.4561], ["N", 0.5, 0.3333, 0.4561], ["N", 0.6667, 0.6667, 0.4561], ["N", 0.8333, 1.0, 0.4561], ["N", 0.6667, 0.1667, 0.4561], ["N", 0.8333, 0.5, 0.4561], ["N", 0.0, 0.8333, 0.4561], ["N", 1.0, 0.3333, 0.4561], ["Ga", 0.1667, 0.6667, 0.416], ["Ga", 0.3333, 1.0, 0.416], ["Ga", 0.1667, 0.1667, 0.416], ["Ga", 0.3333, 0.5, 0.416], ["Ga", 0.5, 0.8333, 0.416], ["Ga", 0.5, 0.3333, 0.416], ["Ga", 0.6667, 0.6667, 0.416], ["Ga", 0.8333, 1.0, 0.416], ["Ga", 0.6667, 0.1667, 0.416], ["Ga", 0.8333, 0.5, 0.416], ["Ga", 0.0, 0.8333, 0.416], ["Ga", 1.0, 0.3333, 0.416], ["N", 0.0, 0.5, 0.4028], ["N", 0.1667, 0.8333, 0.4028], ["N", 0.0, 0.0, 0.4028], ["N", 0.1667, 0.3333, 0.4028], ["N", 0.3333, 0.6667, 0.4028], ["N", 0.3333, 0.1667, 0.4028], ["N", 0.5, 0.5, 0.4028], ["N", 0.6667, 0.8333, 0.4028], ["N", 0.5, 0.0, 0.4028], ["N", 0.6667, 0.3333, 0.4028], ["N", 0.8333, 0.6667, 0.4028], ["N", 0.8333, 0.1667, 0.4028], ["Ga", 0.0, 0.5, 0.3627], ["Ga", 0.1667, 0.8333, 0.3627], ["Ga", 0.0, 0.0, 0.3627], ["Ga", 0.1667, 0.3333, 0.3627], ["Ga", 0.3333, 0.6667, 0.3627], ["Ga", 0.3333, 0.1667, 0.3627], ["Ga", 0.5, 0.5, 0.3627], ["Ga", 0.6667, 0.8333, 0.3627], ["Ga", 0.5, 0.0, 0.3627], ["Ga", 0.6667, 0.3333, 0.3627], ["Ga", 0.8333, 0.6667, 0.3627], ["Ga", 0.8333, 0.1667, 0.3627], ["N", 0.1667, 0.6667, 0.3495], ["N", 0.3333, 1.0, 0.3495], ["N", 0.1667, 0.1667, 0.3495], ["N", 0.3333, 0.5, 0.3495], ["N", 0.5, 0.8333, 0.3495], ["N", 0.5, 0.3333, 0.3495], ["N", 0.6667, 0.6667, 0.3495], ["N", 0.8333, 1.0, 0.3495], ["N", 0.6667, 0.1667, 0.3495], ["N", 0.8333, 0.5, 0.3495], ["N", 0.0, 0.8333, 0.3495], ["N", 1.0, 0.3333, 0.3495], ["H", 0.3333, 1.0, 0.3286], ["H", 0.1667, 0.1667, 0.3286], ["H", 0.3333, 0.5, 0.3286], ["H", 0.5, 0.8333, 0.3286], ["H", 0.6667, 0.6667, 0.3286], ["H", 0.6667, 0.1667, 0.3286], ["H", 0.8333, 0.5, 0.3286], ["H", 0.0, 0.8333, 0.3286], ["H", 1.0, 0.3333, 0.3286], ["Ga", 0.9983, 0.5041, 0.002], ["Ga", 0.1686, 0.839, 0.005], ["Ga", 0.9965, 0.0002, 0.0013], ["Ga", 0.1682, 0.3445, 0.0003], ["Ga", 0.3372, 0.6736, 0.0014], ["Ga", 0.3357, 0.1789, 0.9963], ["Ga", 0.4985, 0.5081, 0.9996], ["Ga", 0.669, 0.8393, 0.0011], ["Ga", 0.4984, 0.9994, 0.9996], ["Ga", 0.664, 0.3324, 0.0005], ["Ga", 0.8237, 0.6601, 0.9988], ["Ga", 0.8417, 0.1709, 0.9991], ["N", 0.1703, 0.6728, 0.0136], ["N", 0.334, 0.0103, 0.0124], ["N", 0.1673, 0.1728, 0.0113], ["N", 0.3341, 0.5068, 0.0144], ["N", 0.5006, 0.837, 0.0141], ["N", 0.5001, 0.3395, 0.0125], ["N", 0.6675, 0.6717, 0.0134], ["N", 0.8341, 0.0051, 0.0145], ["N", 0.669, 0.1658, 0.0115], ["N", 0.8283, 0.4996, 0.0138], ["N", 0.9954, 0.8291, 0.0121], ["N", 0.0011, 0.3383, 0.014], ["Ga", 0.1675, 0.6664, 0.0541], ["Ga", 0.3351, 0.0035, 0.0533], ["Ga", 0.1679, 0.1683, 0.0524], ["Ga", 0.3338, 0.5006, 0.0538], ["Ga", 0.5004, 0.8339, 0.0537], ["Ga", 0.4997, 0.3343, 0.0527], ["Ga", 0.6666, 0.6671, 0.0532], ["Ga", 0.8328, 0.001, 0.0538], ["Ga", 0.6677, 0.1664, 0.0526], ["Ga", 0.8319, 0.4999, 0.0535], ["Ga", 0.9975, 0.832, 0.0535], ["Ga", 1.0, 0.333, 0.0536], ["N", 0.0, 0.5, 0.0664], ["N", 0.1667, 0.8333, 0.0664], ["N", 0.0, 0.0, 0.0664], ["N", 0.1667, 0.3333, 0.0664], ["N", 0.3333, 0.6667, 0.0664], ["N", 0.3333, 0.1667, 0.0664], ["N", 0.5, 0.5, 0.0664], ["N", 0.6667, 0.8333, 0.0664], ["N", 0.5, 0.0, 0.0664], ["N", 0.6667, 0.3333, 0.0664], ["N", 0.8333, 0.6667, 0.0664], ["N", 0.8333, 0.1667, 0.0664], ["Ga", 0.0, 0.5, 0.1066], ["Ga", 0.1667, 0.8333, 0.1066], ["Ga", 0.0, 0.0, 0.1066], ["Ga", 0.1667, 0.3333, 0.1066], ["Ga", 0.3333, 0.6667, 0.1066], ["Ga", 0.3333, 0.1667, 0.1066], ["Ga", 0.5, 0.5, 0.1066], ["Ga", 0.6667, 0.8333, 0.1066], ["Ga", 0.5, 0.0, 0.1066], ["Ga", 0.6667, 0.3333, 0.1066], ["Ga", 0.8333, 0.6667, 0.1066], ["Ga", 0.8333, 0.1667, 0.1066], ["N", 0.1667, 0.6667, 0.1198], ["N", 0.3333, 1.0, 0.1198], ["N", 0.1667, 0.1667, 0.1198], ["N", 0.3333, 0.5, 0.1198], ["N", 0.5, 0.8333, 0.1198], ["N", 0.5, 0.3333, 0.1198], ["N", 0.6667, 0.6667, 0.1198], ["N", 0.8333, 1.0, 0.1198], ["N", 0.6667, 0.1667, 0.1198], ["N", 0.8333, 0.5, 0.1198], ["N", 0.0, 0.8333, 0.1198], ["N", 1.0, 0.3333, 0.1198], ["Ga", 0.1667, 0.6667, 0.1599], ["Ga", 0.3333, 1.0, 0.1599], ["Ga", 0.1667, 0.1667, 0.1599], ["Ga", 0.3333, 0.5, 0.1599], ["Ga", 0.5, 0.8333, 0.1599], ["Ga", 0.5, 0.3333, 0.1599], ["Ga", 0.6667, 0.6667, 0.1599], ["Ga", 0.8333, 1.0, 0.1599], ["Ga", 0.6667, 0.1667, 0.1599], ["Ga", 0.8333, 0.5, 0.1599], ["Ga", 0.0, 0.8333, 0.1599], ["Ga", 1.0, 0.3333, 0.1599], ["N", 0.0, 0.5, 0.1731], ["N", 0.1667, 0.8333, 0.1731], ["N", 0.0, 0.0, 0.1731], ["N", 0.1667, 0.3333, 0.1731], ["N", 0.3333, 0.6667, 0.1731], ["N", 0.3333, 0.1667, 0.1731], ["N", 0.5, 0.5, 0.1731], ["N", 0.6667, 0.8333, 0.1731], ["N", 0.5, 0.0, 0.1731], ["N", 0.6667, 0.3333, 0.1731], ["N", 0.8333, 0.6667, 0.1731], ["N", 0.8333, 0.1667, 0.1731], ["Ga", 0.0, 0.5, 0.2132], ["Ga", 0.1667, 0.8333, 0.2132], ["Ga", 0.0, 0.0, 0.2132], ["Ga", 0.1667, 0.3333, 0.2132], ["Ga", 0.3333, 0.6667, 0.2132], ["Ga", 0.3333, 0.1667, 0.2132], ["Ga", 0.5, 0.5, 0.2132], ["Ga", 0.6667, 0.8333, 0.2132], ["Ga", 0.5, 0.0, 0.2132], ["Ga", 0.6667, 0.3333, 0.2132], ["Ga", 0.8333, 0.6667, 0.2132], ["Ga", 0.8333, 0.1667, 0.2132], ["N", 0.1667, 0.6667, 0.2264], ["N", 0.3333, 1.0, 0.2264], ["N", 0.1667, 0.1667, 0.2264], ["N", 0.3333, 0.5, 0.2264], ["N", 0.5, 0.8333, 0.2264], ["N", 0.5, 0.3333, 0.2264], ["N", 0.6667, 0.6667, 0.2264], ["N", 0.8333, 1.0, 0.2264], ["N", 0.6667, 0.1667, 0.2264], ["N", 0.8333, 0.5, 0.2264], ["N", 0.0, 0.8333, 0.2264], ["N", 1.0, 0.3333, 0.2264], ["H", 0.3333, 1.0, 0.2473], ["H", 0.1667, 0.1667, 0.2473], ["H", 0.3333, 0.5, 0.2473], ["H", 0.5, 0.8333, 0.2473], ["H", 0.6667, 0.6667, 0.2473], ["H", 0.6667, 0.1667, 0.2473], ["H", 0.8333, 0.5, 0.2473], ["H", 0.0, 0.8333, 0.2473], ["H", 1.0, 0.3333, 0.2473], ["Si", 0.1211, 0.6778, 0.8357], ["N", 0.7371, 0.6665, 0.7801], ["O", 0.9926, 0.5186, 0.9658], ["O", 0.8651, 0.2506, 0.8117], ["Zn", 0.0272, 0.6484, 0.7388], ["Si", 0.036, 0.8145, 0.6261], ["O", 0.581, 0.4305, 0.9258], ["N", 0.0207, 0.7469, 0.9057], ["Si", 0.6168, 0.9215, 0.7691], ["O", 0.7618, 0.5975, 0.9622], ["Si", 0.7239, 0.7701, 0.8042], ["O", 0.7636, 0.3372, 0.8411], ["Si", 0.3405, 0.5349, 0.948], ["O", 0.0078, 0.5385, 0.8184], ["O", 0.0495, 0.9166, 0.7855], ["O", 0.386, 0.4218, 0.8083], ["Zn", 0.9621, 0.8687, 0.6827], ["O", 0.1125, 0.0801, 0.6683], ["O", 0.7827, 0.9898, 0.6416], ["N", 0.6846, 0.7153, 0.9204], ["Si", 0.266, 0.1365, 0.6813], ["Zn", 0.832, 0.476, 0.9436], ["Si", 0.3881, 0.35, 0.7788], ["Si", 0.5122, 0.5199, 0.8289], ["Zn", 0.663, 0.6964, 0.6892], ["O", 0.3494, 0.481, 0.6735], ["O", 0.8966, 0.6721, 0.6128], ["N", 0.9338, 0.4461, 0.9125], ["O", 0.5043, 0.1662, 0.9178], ["O", 0.64, 0.4867, 0.8214], ["O", 0.1969, 0.4164, 0.964], ["O", 0.4456, 0.9585, 0.9638], ["N", 0.1068, 0.6141, 0.8687], ["N", 0.3124, 0.5212, 0.9142], ["O", 0.3356, 0.1655, 0.6121], ["Si", 0.7505, 0.9358, 0.7146], ["O", 0.1057, 0.0595, 0.8245], ["O", 0.2741, 0.8038, 0.9237], ["Si", 0.4067, 0.1443, 0.8902], ["O", 0.3494, 0.6862, 0.9608], ["Zn", 0.8073, 0.722, 0.743], ["O", 0.0627, 0.7898, 0.8353], ["N", 0.1859, 0.8293, 0.6127], ["N", 0.2698, 0.7401, 0.8184], ["N", 0.0445, 0.4813, 0.6559], ["O", 0.499, 0.9855, 0.714], ["Si", 0.9717, 0.59, 0.8899], ["N", 0.623, 0.0856, 0.6635], ["N", 0.592, 0.5009, 0.6954], ["Zn", 0.0019, 0.2433, 0.7229], ["Zn", 0.4491, 0.9012, 0.8181], ["Si", 0.6778, 0.8572, 0.932], ["O", 0.6509, 0.862, 0.7416], ["O", 0.0047, 0.4859, 0.6063], ["N", 0.3593, 0.2204, 0.9576], ["O", 0.1413, 0.4194, 0.7271], ["O", 0.8297, 0.5191, 0.6753], ["Zn", 0.2286, 0.5899, 0.8909], ["O", 0.5784, 0.6853, 0.8224], ["O", 0.7243, 0.9096, 0.7922], ["Zn", 0.3668, 0.8366, 0.7377], ["N", 0.1266, 0.6724, 0.6982], ["Si", 0.0175, 0.8881, 0.8191], ["N", 0.8355, 0.5681, 0.7308], ["N", 0.4513, 0.8424, 0.778], ["O", 0.7896, 0.4318, 0.7882], ["Zn", 0.1531, 0.6406, 0.6262], ["O", 0.6209, 0.8641, 0.6893], ["Zn", 0.8418, 0.7305, 0.9017], ["Si", 0.8642, 0.4016, 0.8132], ["Si", 0.9897, 0.3633, 0.6275], ["O", 0.3133, 0.2184, 0.903], ["O", 0.3317, 0.6598, 0.6143], ["Si", 0.5247, 0.9407, 0.6834], ["O", 0.7832, 0.7486, 0.6542], ["N", 0.1917, 0.7509, 0.7583], ["O", 0.6902, 0.0924, 0.7659], ["Si", 0.1234, 0.0895, 0.7904], ["Zn", 0.5803, 0.2288, 0.6698], ["N", 0.9779, 0.9383, 0.6181], ["Si", 0.2776, 0.5131, 0.7471], ["Zn", 0.083, 0.1401, 0.6329], ["N", 0.3631, 0.8386, 0.6679], ["O", 0.8216, 0.1583, 0.8659], ["O", 0.4433, 0.4428, 0.6151], ["O", 0.178, 0.9832, 0.9329], ["Zn", 0.65, 0.4127, 0.8607], ["O", 0.3482, 0.4182, 0.7539], ["N", 0.4164, 0.2655, 0.6615], ["O", 0.4981, 0.2275, 0.8652], ["Zn", 0.3876, 0.4304, 0.893], ["Si", 0.2309, 0.1484, 0.9327], ["Si", 0.4583, 0.3069, 0.6263], ["O", 0.9608, 0.9743, 0.9651], ["N", 0.1233, 0.323, 0.6192], ["Si", 0.6869, 0.499, 0.7878], ["Si", 0.4248, 0.3962, 0.686], ["Si", 0.6291, 0.5803, 0.9425], ["O", 0.2593, 0.9915, 0.6915], ["O", 0.6675, 0.8664, 0.9649], ["Si", 0.2767, 0.716, 0.7835], ["N", 0.0552, 0.7763, 0.6606], ["O", 0.8533, 0.8277, 0.8261], ["Si", 0.9433, 0.0819, 0.9457], ["Si", 0.0017, 0.5907, 0.6732], ["O", 0.6054, 0.0505, 0.8312], ["O", 0.8221, 0.0009, 0.9227], ["O", 0.649, 0.307, 0.9623], ["O", 0.2445, 0.555, 0.777], ["Zn", 0.6862, 0.1578, 0.7259], ["N", 0.6294, 0.3574, 0.6196], ["Zn", 0.2385, 0.5686, 0.6949], ["N", 0.8311, 0.22, 0.6176], ["O", 0.4893, 0.4832, 0.8609], ["Si", 0.7014, 0.0784, 0.6345], ["O", 0.2863, 0.1825, 0.7815], ["O", 0.3674, 0.6459, 0.727], ["N", 0.8291, 0.1099, 0.7144], ["O", 0.2892, 0.9796, 0.8867], ["O", 0.662, 0.3023, 0.7064], ["N", 0.8338, 0.842, 0.711], ["O", 0.5644, 0.9935, 0.6121], ["Si", 0.5192, 0.2757, 0.9417], ["Si", 0.1846, 0.8745, 0.911], ["O", 0.8159, 0.5563, 0.8791], ["Zn", 0.3794, 0.8739, 0.6289], ["O", 0.3089, 0.2584, 0.7047], ["Si", 0.7987, 0.8602, 0.6308], ["Si", 0.7495, 0.1765, 0.8388], ["Si", 0.7272, 0.4726, 0.7062], ["Zn", 0.7494, 0.5369, 0.6381], ["Zn", 0.8664, 0.2927, 0.8902], ["Zn", 0.3079, 0.4862, 0.634], ["Zn", 0.0388, 0.4071, 0.9419], ["Si", 0.2154, 0.8309, 0.6806], ["O", 0.0986, 0.1754, 0.9317], ["O", 0.9115, 0.1935, 0.9623], ["O", 0.6751, 0.7771, 0.6095], ["N", 0.4869, 0.5443, 0.9619], ["O", 0.5347, 0.8565, 0.922], ["O", 0.5455, 0.381, 0.7728], ["Si", 0.4095, 0.8375, 0.9421], ["O", 0.0429, 0.1589, 0.776], ["Zn", 0.8683, 0.1347, 0.7802]]}, "definitions": "The barrier for holes is the channel's valence edge less the insulator's, and that for electrons is the insulator's conduction edge less the channel's. By our own rule, the glass's valence edge passes over one filled level for every 20 anions, which in oxides usually puts it 0.2 to 0.7 eV under the highest, and with nitrogen can put it further. Its conduction edge passes over up to as many empty levels that are spread over fewer than ten atoms.", "run_times": ["r²SCAN and HSE06 on the channel's crystal (4 atoms): 11 s on 16 vCPUs (Intel Xeon).", "melt, quench and vibrations of the glass with PET-MAD, 6 runs (127 atoms): 2,992 to 5,861 s each on 4 vCPUs (AMD EPYC).", "r²SCAN relaxation of the glass in the DFT code, 6 runs (127 atoms): 244 to 773 s each on 16 vCPUs (AMD EPYC, Intel Xeon).", "levels of the glass in the DFT code, once with HSE06 and twice with dielectric-dependent PBE0, 6 runs (127 atoms): 293 to 656 s each on 16 vCPUs (AMD EPYC, Intel Xeon).", "melt and quench of the insulator on the channel with PET-MAD, 10 runs (312 atoms): 905 to 1,688 s each on 16 vCPUs (AMD EPYC, Intel Xeon).", "r²SCAN relaxation of the stack in the DFT code, 10 runs (402 atoms): 441 to 1,373 s each on 16 vCPUs (AMD EPYC, Intel Xeon)."]}